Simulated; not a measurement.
{"formula": "BaLa2O4", "space_group": "Pnma", "property": "point defect", "of": {"defect": "interstitial La"}, "method": {"name": "r²SCAN supercell at one k-point, searched from several starting structures in PBEsol, corrected for its size, and set against HSE06's band edges", "program": "VASP 6.6.1, with our DFT code for the band edges and the permittivity, and pydefect 0.10.1 for the correction", "known_error": "This sort of defect wasn't checked systematically, but donors' levels deeper than 0.1 eV were 0.4 eV from measured ones on average, and anion vacancies' 0.6 eV; formation energies were 0.5 eV off for Schottky and Frenkel pairs, nearly all in halides, and a like calculation of neutral oxygen vacancies was 0.8 eV off."}, "notes": ["Charges from +3 to −1 were calculated, in a supercell of 84 atoms whose images lie 10.7 Å apart. There, at one mean-value k-point, away from Γ, VASP relaxed 13 defect structures with PBEsol, and then, with r²SCAN, the best at each charge that the defect held. A relaxation stops, often at its first step in the second functional, once it is predicted to gain under 4 meV more in the first or 8 meV in the second, and that gain is counted. One that runs out of steps may have up to 50 meV left. The size correction (after Kumagai and Oba) uses a static permittivity of 24 to 32 by axis.", "Only its likeliest places were calculated, so a lower one may have been missed. Only the nearest neighbours are listed, so longer bonds may be left out. HSE06 often makes so wide a gap too narrow, by a few tenths of an eV or, in the widest, by over 2 eV, so levels may lie further from one edge or both than is given, and one just inside the true gap may be missed. The edges' error also passes into the formation energies of charged states, and of those with a shallow or localised carrier.", "The remaining notes are on the crystal's structure and ground state.", "The gap in r²SCAN is typically 20 to 30% too narrow, by our tests."], "caution": "Some of these results are doubtful; see the notes after them.", "values": {"host_band_gap_eV": 4.55, "stable_charges": [3, 2], "further_charges_may_be_stable": true, "transition_levels": [{"charges": "+3/+2", "above_valence_band_eV": null, "below_conduction_band_eV": null}], "formation_energy_with_fermi_level_at_valence_band_top_eV": {"+3": -6.24, "+2": null}, "formation_energy_with_fermi_level_in_mid_gap_eV": 0.58, "growth_for_these_energies": {"favours_the_defect": "most", "chemical_potentials_from_elements_at_0_K_eV": {"La": -0.79}, "in_equilibrium_with": ["elemental Ba", "solid La₂O₃ from the Materials Project"]}, "opposite_growth": {"chemical_potentials_from_elements_at_0_K_eV": {"La": -7.6}, "in_equilibrium_with": ["O₂ gas at 1000 K and 1 bar", "solid BaO from the Materials Project"], "adds_to_formation_energy_eV": 6.81}, "unpaired_electrons": {"+3": 0, "+2": 1}}, "structure": {"cell": {"a": 10.715, "b": 3.703, "c": 12.652}, "sites": [["Ba", "4c", 0.2508, 0.25, 0.1456], ["La", "4c", 0.0733, 0.25, 0.8851], ["La", "4c", 0.0844, 0.25, 0.3886], ["O", "4c", 0.0684, 0.25, 0.5778], ["O", "4c", 0.2852, 0.25, 0.8219], ["O", "4c", 0.3726, 0.25, 0.5164], ["O", "4c", 0.4915, 0.25, 0.2837]], "relaxed_in": "r²SCAN", "starting_structure": "a calculated one from the Materials Project"}, "ground_state": {"method": "r²SCAN", "program": "our DFT code", "energy_above_hull_meV_per_atom": 0, "magnetic_order": "none"}, "notes_on_the_results": {"notes": ["Aligned by the mean electrostatic potential, HSE06's valence-band top lies 0.72 eV below r²SCAN's, and its conduction-band bottom 0.25 eV above r²SCAN's, whose gap is 3.58 eV with the supercell's settings. Unless it is said below, a deep level stays put while those edges move, so its depth changes by that edge's shift.", "The charges' crossing (+3/+1) lies 4.05 eV above the valence-band top.", "At a charge of +3, it has 5 O at 2.18 to 2.61 Å, and one La atom has moved 1.0 Å away from it. At a charge of +1, it has 4 O at 2.21 to 2.28 Å, and 2 La atoms have moved 0.8 Å away from it. At a charge of −1, it has 5 O at 2.36 to 2.76 Å and 1 Ba at 2.72 Å, and one O atom has moved 1.2 Å away from it. At a charge of +2 the defect has the localised electron. 38% of its orbital is on one La, with 35% in all on two Ba nearby. The La's 5 bonds to O, of 2.18 to 2.61 Å, change by between −0.12 and +0.64 Å. The La moves 0.61 Å relative to those neighbours.", "From its element at 0 K, whatever else that would form, it costs 0.79 eV less.", "The following capture's numbers are only for information, and aren't settled, since the energy of one of its two charges isn't. At a charge of +2 the defect can capture a hole from the valence-band top, which frees 3.78 eV. The atoms then move, by 10.4 amu^½ Å in mass-weighted distance, and give 0.92 eV to phonons, so the emission peaks at 2.86 eV. Of that relaxation, 0.35 eV is the correction for the cell's size, mostly for the ions' polarisation beyond it. The motion and its forces are only those within the cell. By the forces that set off that motion, the phonons' mean energy is 45 meV, and so the Huang–Rhys factor is 20. That makes the band 0.48 eV wide at half its height in the cold, and 0.57 eV at 300 K. The two states' parabolas cross 2.2 eV up, which is the classical barrier to capture without light. Any error in HSE06's gap passes into these energies.", "Where La has a partly filled d or f shell, its levels are less sure, since r²SCAN misplaces such a shell. Much of the conduction-band bottom lies on La, whose 4f levels r²SCAN misplaces, so the defect's levels are less sure than usual.", "These further numbers aren't settled. A state at a charge of 0 isn't counted, since this method can't put a further, loosely held electron on the same footing as the trapped first one. If it is counted, then by r²SCAN's own states, at +3, +2, +1, 0 and −1, without the trapped one, (+1/0) lies 0.43 eV below the conduction-band bottom.", "At a charge of +2 the electron settles on La, whose empty 4f levels r²SCAN puts too low, so that charge's energy and levels aren't settled. Whether a charge more negative than +2 is stable isn't known, since that turns on an energy that this method can't give.", "These numbers aren't settled, and are only for information. With the Fermi level at the valence-band top, the formation energy came out at −2.46 eV at a charge of +2, 1.86 eV at +1 and 10.69 eV at −1. A localised carrier's energy is from an orbital of the distorted cell without it, and moves with its band edge from r²SCAN to HSE06. Counted from the valence-band top, the runs put the level (+3/+2) at 3.78 eV, the level (+2/+1) at 4.32 eV and the level (+1/−1) at 4.42 eV.", "O₂ is taken as no richer than at 1000 K and 1 bar, and all else is at 0 K. With the Fermi level less than 2.08 eV above the valence-band top its energy is below zero, so it would form until it had pushed the Fermi level back.", "The remaining notes are on the crystal's structure and ground state.", "Learned potentials relaxed some other structures of this formula and put them higher, and DFT didn't calculate them, so one may still be lower."]}, "run_times": {"this_property": ["Our DFT code, r²SCAN single point (28 atoms, 20 k-points): 31 s on 4 vCPUs (AMD EPYC).", "Our DFT code, HSE06 single point with band energies (28 atoms, 12 k-points, bands at 2 k-points): 4.3 min on 16 vCPUs (AMD EPYC).", "Our DFT code, r²SCAN single point with band energies (28 atoms, 48 k-points, bands at 4 k-points): 13 s on 16 vCPUs (AMD EPYC).", "Our DFT code, r²SCAN DFPT Γ-point phonons, permittivity and Born charges with their ground state (28 atoms, 20 k-points, further k-points of its own for the field's response): 88 s on 16 vCPUs (AMD EPYC).", "pydefect, finite-size charge corrections, 23 runs: 2 to 6 s each on 4 vCPUs, summing to 76 s.", "Its runs, timed or not, include those on the perfect crystal, and any on an element, but not those behind its hull of competing phases."]}}